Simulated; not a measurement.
{"formula": "Sr2NiTeO6", "space_group": "Fm-3m", "property": "electric field gradients and quadrupole couplings", "method": {"name": "r²SCAN+U (U = 2.4 eV on Ni)", "program": "our DFT code", "known_error": "In our tests on 74 crystals, none a known magnet or with a U, 83 quadrupole couplings lay typically 10% from the measured ones, but small ones can be far off, and in four salts with nearly degenerate d orbitals Fe's Mössbauer splittings were mostly 1.6 to 3 times too large."}, "notes": ["The gradients are for atoms at rest. Vzz is the tensor's principal value of largest size. A coupling is the size of eQVzz/h, for the isotope's tabulated quadrupole moment Q (Stone, IAEA, INDC(NDS)-0833, 2021).", "Spin–orbit coupling is left out, which can move the gradients at and beside Te. In our tests it moved some heavy elements' by next to nothing, and Bi's in Bi₂Se₃ by over half.", "The gradient at Ni is less sure than the known error says. In our repeats of gradients over 0.3 × 10²¹ V/m² that passed our other checks, our DFT code's and VASP's sizes differed by over a quarter at 17 of 48 sites of Ni and 12 of 44 of Ir, against 4% of all others.", "The gradients are those of the magnetic state, whose order, uneven filling of the orbitals or slight distortion can give a site a gradient or an asymmetry that the structure's symmetry forbids. Where it makes a site's atoms differ, the largest is given. An NQR line leaves out the hyperfine field of that order, which would split it.", "The remaining notes are on the crystal's structure and ground state.", "In our tests on oxides of divalent Mn or Ni, the gap in r²SCAN with a U was mostly too narrow, by up to 1.8 eV.", "r²SCAN+U can choose the wrong magnetic order, or give one to a crystal that really has none."], "structure": {"cell": {"a": 7.917}, "sites": [["Sr", "8c", 0.25, 0.25, 0.25], ["Ni", "4a", 0, 0, 0], ["Te", "4b", 0.5, 0.5, 0.5], ["O", "24e", 0.2583, 0, 0]], "relaxed_in": "r²SCAN+U (U = 2.4 eV on Ni)", "starting_structure": "a calculated one from the Materials Project"}, "values": {"sites": {"Sr": {"Vzz_1e21_V_per_m2": -0.023, "asymmetry": 0.0, "isotope": "87Sr", "quadrupole_coupling_size_MHz": 0.171, "highest_NQR_line_MHz": 0.028}, "Ni": {"Vzz_1e21_V_per_m2": -0.085, "asymmetry": 0.0, "isotope": "61Ni", "quadrupole_coupling_size_MHz": 0.331, "highest_NQR_line_MHz": 0.166}, "Te": {"Vzz_1e21_V_per_m2": 0.099, "asymmetry": 0.0}, "O": {"Vzz_1e21_V_per_m2": 12.0, "asymmetry": 0.0, "Vzz_axis": "along ⟨100⟩ (along its bonds to Ni and Te)", "isotope": "17O", "quadrupole_coupling_size_MHz": 7.45, "highest_NQR_line_MHz": 2.24}}}, "ground_state": {"method": "r²SCAN+U", "program": "our DFT code", "energy_above_hull_meV_per_atom": 10, "magnetic_order": "antiferromagnetic"}, "notes_on_the_results": {"notes": ["Among the atoms of O, Vzz lies along 3 different directions.", "By Löwdin's projections, O's p orbital along the axis of Vzz holds 1.51 electrons, and the two across it 1.80 each on average. These counts move charge from anions to cations, so they compare only between sites with like neighbours, and to about 0.03 electron. In our tests such counts followed large changes of a gradient, but not always those of about 10%.", "The remaining notes are on the crystal's structure and ground state.", "The crystal lies 10 meV per atom above another structure of this formula, one from the Materials Project in space group C2/m."]}, "run_times": {"this_property": ["Our DFT code, r²SCAN+U single point with electric field gradients (20 atoms, 150 k-points, spin-polarised): 17 s on 16 vCPUs (AMD EPYC).", "Our DFT code, r²SCAN+U single point (20 atoms, 150 k-points, spin-polarised): 20 s on 16 vCPUs (AMD EPYC).", "Together these used 9.9 vCPU-minutes."]}}